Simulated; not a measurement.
{"formula": "MnNi5Pt2", "space_group": "Pbam", "property": "relaxed structure and formation energy", "method": {"name": "r²SCAN", "program": "dft", "known_error": "On magnetic metals in our tests, it missed measured formation enthalpies by 0.08 eV per atom and volumes by 2% on average. Its competing phases and elements may have used any of our builds. Put on one zero, their energies agreed within 0.13 meV per atom in nine of ten, but about one magnetic run in fifty ended in another state."}, "notes": ["A learned potential took the relaxation's first steps, and DFT finished it. No distortion of lower symmetry was looked for, except any that an order of spins or orbitals brings, so the crystal may be unstable against one.", "The values with spin–orbit coupling rest on a further run, with no atom moved and the spins started along c. All the others leave it out.", "The hull is built from a list of measured and predicted phases of these elements, in the same method. Most of those were relaxed by a learned potential and then loosely by DFT, which in a few left the potential's cell as it was.", "In our tests the cohesive energies of 22 transition metals missed by 0.4 eV per atom on average, and a compound carries its elements' errors in proportion.", "The states at the Fermi level are averaged over about 0.1 eV.", "A label such as Ni1 counts that element's sites, in the structure's order.", "The formation energy is relative to antiferromagnetic δ-Mn (lower in r²SCAN than its usual form), ferromagnetic fcc Ni and fcc Pt.", "Our list of phases has no other structure of this formula, so none was compared.", "r²SCAN can give a metal moments that are too large, or that the real one lacks, and can choose the wrong order."], "structure": {"cell": {"a": 5.166, "b": 10.381, "c": 3.66}, "sites": [["Mn", "2a", 0, 0, 0], ["Ni", "2c", 0, 0.5, 0], ["Ni", "4g", -0.0014, 0.2491, 0], ["Ni", "4h", 0.2478, 0.6263, 0.5], ["Pt", "4h", 0.245, 0.3719, 0.5]], "relaxed_in": "r²SCAN", "before_relaxation": {"source": "a calculated one from the Alexandria database", "space_group": "Pbam", "cell": {"a": 5.232, "b": 10.483, "c": 3.646}, "sites": [["Mn", "2a", 0, 0, 0], ["Ni", "2c", 0, 0.5, 0], ["Ni", "4g", 0.0024, 0.2486, 0], ["Ni", "4h", 0.2456, 0.6262, 0.5], ["Pt", "4h", 0.2493, 0.3735, 0.5]]}}, "values": {"formation_energy_eV_per_atom": -0.212, "energy_above_hull_meV_per_atom": 23, "cohesive_energy_eV_per_atom": 4.94, "band_gap_eV": 0.0, "states_at_fermi_level_per_eV_per_atom": 0.75, "unenhanced_sommerfeld_coefficient_mJ_per_K2_per_mol_of_atoms": 1.78, "density_g_per_cm3": 12.5, "volume_Å3_per_atom": 12.27, "magnetic_order": "ferromagnetic", "kind_of_order_is_decided_in_this_method": true, "net_moment_μB_per_formula_unit": 8.37, "formation_energy_with_spin_orbit_eV_per_atom": -0.208, "band_gap_with_spin_orbit_eV": 0.0, "states_at_fermi_level_with_spin_orbit_per_eV_per_atom": 0.74, "dimensions_of_bonding": 3, "is_polar": false, "nearest_neighbours_Å": {"Ni–Pt": 2.55, "Mn–Ni": 2.58}, "neighbours": {"Mn": "8 Ni (2 at 2.58, 2 at 2.59 and 4 at 2.60 Å) and 4 Pt at 2.62 Å [cuboctahedron]", "Ni1": "2 Mn at 2.58 Å, 6 Ni (4 at 2.59 and 2 at 2.60 Å) and 4 Pt at 2.59 Å [cuboctahedron]", "Ni2": "4 Pt (2 at 2.57 and 2 at 2.58 Å), 7 Ni (4 at 2.58, 2 at 2.59 and 1 at 2.60 Å) and 1 Mn at 2.59 Å [cuboctahedron]", "Ni3": "4 Pt (2 at 2.55, 1 at 2.62 and 1 at 2.64 Å), 6 Ni (2 at 2.58 and 4 at 2.59 Å) and 2 Mn at 2.60 Å [cuboctahedron]", "Pt": "10 Ni at 2.55 to 2.64 Å and 2 Mn at 2.62 Å [cuboctahedron]"}, "shortest_distances_of_other_pairs_Å": {"Pt–Pt": 3.62, "Mn–Mn": 3.66}, "lowest_mixture_of_other_formulas": [{"formula": "Ni3Pt", "space_group": "Pm-3m", "share_of_atoms": 0.5, "formation_energy_eV_per_atom": -0.09, "structure_is_from": "the Materials Project"}, {"formula": "MnPt", "space_group": "P4/mmm", "share_of_atoms": 0.25, "formation_energy_eV_per_atom": -0.76, "structure_is_from": "the Materials Project"}, {"formula": "Ni", "share_of_atoms": 0.25}], "energy_above_that_mixture_meV_per_atom": 23}, "run_times": {"relaxation_and_ground_state": ["The learned potential PET-OMat, first guess at the structure, which DFT may not use (16 atoms): 11 s on 4 vCPUs (AMD EPYC).", "r²SCAN single point (16 atoms, 60 k-points, spin-polarised): 33 s on 4 vCPUs (Intel Xeon).", "r²SCAN single point, 12 runs (spin-polarised): from 10 s (16 atoms, 240 k-points, light settings) to 3.0 min (64 atoms, 60 k-points, light settings) on 16 vCPUs, summing to 7.9 min.", "r²SCAN relaxation, 2 runs (16 atoms, 210 k-points, spin-polarised, 5 steps): 25 to 26 s each on 16 vCPUs (AMD EPYC).", "r²SCAN single point, 4 runs (32 atoms, spin-polarised, light settings): from 40 s (120 k-points) to 3.2 min (144 k-points) on 16 vCPUs, summing to 7.3 min.", "r²SCAN single point with band energies (16 atoms, 448 k-points, bands at 228 k-points, spin-polarised): 47 s on 16 vCPUs (AMD EPYC).", "r²SCAN single point with density of states (16 atoms, 96 k-points, 768-point k-mesh for the density of states, spin-polarised): 30 s on 16 vCPUs (AMD EPYC).", "r²SCAN+SOC single point with density of states (16 atoms, 96 k-points, 768-point k-mesh for the density of states): 67 s on 16 vCPUs (AMD EPYC).", "Together these used 5.0 vCPU-hours."]}}